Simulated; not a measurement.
{"formula": "Rb2HgTeS", "space_group": "P2_1/m", "property": "electric field gradients and quadrupole couplings", "method": {"name": "r²SCAN+rVV10", "program": "dft", "known_error": "These runs use's own PAW data, which differ from the ground state's."}, "notes": ["The gradients are for atoms at rest. Vzz is the tensor's principal value of largest size. A coupling is the size of eQVzz/h, for the isotope's tabulated quadrupole moment Q (Stone, IAEA, INDC(NDS)-0833, 2021). A site's number counts its element's sites in the structure's order.", "Spin–orbit coupling is left out, which can move the gradients at and beside Hg and Te. In our tests it moved some heavy elements' by next to nothing, and Bi's in Bi₂Se₃ by over half.", "We haven't compared a gradient at Hg with measurement, so the known error doesn't cover it.", "The remaining notes are on the crystal's structure and ground state.", "The gap in r²SCAN+rVV10 is typically 20 to 30% too narrow, by our tests."], "caution": "Some of these results are doubtful; see the notes after them.", "values": {"sites": {"Rb1": {"Vzz_1e21_V_per_m2": 5.43, "asymmetry": 0.0, "isotope": "87Rb", "quadrupole_coupling_size_MHz": 17.5, "highest_NQR_line_MHz": 8.76}, "Rb2": {"Vzz_1e21_V_per_m2": 3.39, "asymmetry": 0.24, "isotope": "87Rb", "quadrupole_coupling_size_MHz": 10.9, "highest_NQR_line_MHz": 5.52}, "Hg": {"Vzz_1e21_V_per_m2": 57.2, "asymmetry": 0.53, "Vzz_axis": "along c", "isotope": "201Hg", "quadrupole_coupling_size_MHz": 535, "highest_NQR_line_MHz": 280}, "Te": {"Vzz_1e21_V_per_m2": 31.2, "asymmetry": 1.0}, "S": {"Vzz_1e21_V_per_m2": 15.7, "asymmetry": 0.28, "isotope": "33S", "quadrupole_coupling_size_MHz": 26.3, "highest_NQR_line_MHz": 13.3}}}, "structure": {"cell": {"a": 8.22, "b": 4.623, "c": 10.373, "beta": 106.4}, "sites": [["Rb", "2e", 0.1783, 0.25, 0.3945], ["Rb", "2e", 0.2188, 0.25, 0.9672], ["Hg", "2e", 0.5173, 0.25, 0.7405], ["Te", "2e", 0.6885, 0.25, 0.3028], ["S", "2e", 0.8211, 0.25, 0.8213]], "relaxed_in": "r²SCAN+rVV10", "starting_structure": "a calculated one from the Alexandria database"}, "ground_state": {"method": "r²SCAN+rVV10", "program": "dft", "energy_above_hull_meV_per_atom": 25, "magnetic_order": "none"}, "notes_on_the_results": {"notes": ["Where the asymmetry is near 1, Vzz's sign and axis say little."]}, "run_times": {"this_property": ["r²SCAN+rVV10 single point with electric field gradients (10 atoms, 96 k-points): 14 s on 4 vCPUs (Intel Xeon)."]}}